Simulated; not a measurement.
{"property": "capture of carriers at a defect's level", "host": "monoclinic HfO₂", "formula": "HfO2", "space_group": "P2_1/c", "defect": "Lu on a site of Hf next to Sn on a site of Hf", "symbol": "Lu_Hf–Sn_Hf", "level": "(0/-1)", "series": ["Capture at the levels of Lu_Hf–Sn_Hf in monoclinic HfO₂", "Capture at the (0/-1) level of Lu_Hf in monoclinic HfO₂, alone and with a neighbouring defect", "Capture at the (0/-1) level of Sn_Hf in monoclinic HfO₂, alone and with a neighbouring defect"], "method": "Every value is calculated by DFT, and not measured, in our plane-wave PAW DFT code. Each is under its method's name: the screened hybrid HSE06; DD-r²SCAN, which is r²SCAN with a share of 1/ε∞ = 0.22 of unscreened exact exchange; the middle-range hybrid HISS; or plain r²SCAN, whose gap is too narrow. The cell has 144 sites, on r²SCAN's lattice, with one mean-value k-point and smooth cutoffs centred on 510 eV (HSE06 and HISS) and 540 eV (DD-r²SCAN and r²SCAN). Each charge's start came from a search of many sites, shapes and spins in r²SCAN and HSE06, on an earlier build. HSE06 relaxed those starts. To find two states that a downhill path joins, one charge's structure is then given the other charge and relaxed. Each method relaxed both states at those spins, and followed each along the line through the minima, with closed shells kept unpolarised. Lower electronic states were searched for at both minima's structures, and not at the other points. The points take a looser SCF tolerance than the default, which moved a test's energy by under 0.2 meV. Where the carrier leaves its orbital on the defect, the difference of the two curves is extended as a straight line. Levels have Kumagai and Oba's correction (Phys. Rev. B 89, 195205), and count from that method's own band edges. The ions beyond the cell are added, as a second vibration that a point charge displaces, to the relaxation energies, Huang–Rhys factors, light, barriers and cross-sections. Cross-sections follow Alkauskas, Yan and Van de Walle (Phys. Rev. B 90, 075202), on each method's anharmonic curves. All take HSE06's electron–phonon coupling with the bands within 26 meV of the edge, uncorrected for the cell's charge, and a point charge's Sommerfeld factor at HSE06's harmonic mean mass. That analysis is by our own code. There is no spin–orbit coupling, dispersion term, vibrational entropy or narrowing of the gap by vibrations.", "lab_check": {"result": "This kind missed most of the marks that were set before it was compared with measurements. Only its levels passed. The figures are HSE06's, mostly for Si, Ge and GaN, and no gate oxide or silicon nitride was checked.", "levels": "Passed in HSE06 and DD-r²SCAN, and missed in the other two. 55 of 57 were found, and missed by 0.13 eV on average (10% of the gap), and by up to 0.67. DD-r²SCAN's missed by 0.13, HISS's by 0.18 and r²SCAN's by 0.28. Differences within a host missed by 0.14 eV, which is 90% of their mean size, though those over 0.2 eV had the right sign in 93% of pairs. The only three in oxides (Ga₂O₃ and ZnO) were all about 0.4 eV too shallow (34 to 71% of their depth). HSE06's gaps of GaN and AlN are 8% too narrow, and the other hybrids' 5 to 16% too wide. Oxides' gaps may be further off.", "relaxation_energies": "Missed. 20 were too large by 0.17 eV on average (53% of the measured mean), as an offset and not a factor, and the other hybrids' were larger still. In GaN about 0.07 eV of that comes from how the measured ones are defined. Changes within a host were good to 28%, and those over 0.1 eV had the right sign in 96% of pairs. Ten phonon energies were 37% too low, largely as they leave out the ions beyond the cell.", "light": "Missed. All 16 energies were too low, by 0.45 eV on average (17%; DD-r²SCAN's missed by 12% and HISS's by 11%) and by up to 1.3 in ZnO, though changes over 0.2 eV within a host all had the right sign. Ten widths in GaN were within 11% on average, but their order was unreliable.", "cross_sections": "Missed badly. 30 of 44 got a value. The 16 that release under three times their relaxation energy were off by a median factor of 10, and by up to 10⁵. The other 14 were off by a median factor of about 6,000, and by up to 10¹⁰ or more, nearly all too low, as were all 7 at attractive centres.", "barriers": "Missed. The cross-sections' own had a value for only 11, which missed by 0.02 eV on average, or as much as their size. Of the 16 classical barriers on the curves, 8 were under 0.1 eV, and the rest were 0.12 to 2.3 eV. So a high barrier or a small cross-section here doesn't show that the real capture is slow."}, "known_error": "A random sample, of 69 levels of 25 defects, was repeated in HSE06 in a cell about twice as large, at one k-point. In gaps over 2 eV the levels moved by 0.3% of the gap on average, the relaxation energies by 1.5% of their mean and the barriers by 5% of theirs. In narrower gaps those were 1.3%, 7% and 27%, the last mostly in a few cases. Cross-sections typically moved under twofold, but at worst by over 10⁵ (in Ge). By the later, fuller set of those repeats, about one in nine distances between the minima, and one in seven Huang–Rhys factors, moved by 10% or more. Searching 26 crossings in all coordinates changed their barriers by about 20% of their mean, and lowered 5 by over 0.1 eV. In a small cell, VASP's HSE06 repeated 172 sums of the two relaxation energies to 0.3% of their mean in the wider gaps, and to 0.5% in the narrower. In one more it ended in another electronic state, and was 55% higher. A barrier that rests on an extended curve is rough. Searching 61 defects again, with three times the random moves, found a lower state at 7 of their 183 stable charges (4%).", "definitions": "Q is the mass-weighted distance along the straight line from the higher charge's minimum (x = 0) to the lower's (x = 1). A charge's relaxation energy is its energy at the other's structure above its own minimum. Its phonon energy is from the cell's curvature along Q about that minimum, and its Huang–Rhys factor counts the phonons in its relaxation. A barrier on the curves is the least classical energy at which the two states meet, with the carrier at its band's edge. Tunnelling or a crossing off the line can make a real activation energy far lower, and a repulsive centre's field adds to it. Marcus's is (released − λ)²/4λ, for the mean relaxation energy λ, where the two are within twofold. A capture is inverted if it releases more than the final charge's relaxation energy. Light's energies are vertical ones, between the level and that band's edge. They're given where they lie in the gap and both charges keep the carrier on the defect, and don't show that it glows. A width is at half height, for a Gaussian. It takes one vibration along the line for all those in the cell, and so is narrower than they would give wherever soft and stiff ones both take part. A cross-section is for direct capture by many phonons alone, into one final structure, and is the coefficient over √(3kT/m), with the density-of-states mass. It leaves out capture through excited or hydrogen-like states, other vibrations, Auger capture and light, so a real one can be far larger. The carrier is taken to be in its band, though many oxides trap holes by themselves. A host's atom between the sites, with an empty site beside it, has sometimes just swung aside by about 1 Å, with its bonds whole. A small v is a vacancy.", "notes_with_values_in_HSE06_unless_they_name_another_method": ["In this host HSE06 traps a hole with no defect, about 0.11 eV from its band's edge. So a defect binds one only by as much as its level is deeper than that.", "Some of these results are doubtful; see the notes after them."], "band_gap_eV": {"HSE06": 5.72, "DD-r²SCAN": 6.58, "HISS": 6.58, "r²SCAN": 4.59}, "level_above_valence_band_eV": {"HSE06": 0.59, "DD-r²SCAN": 1.04, "HISS": 1.06, "r²SCAN": -0.01}, "distance_between_the_minima_u½Å": {"HSE06": 3.11, "DD-r²SCAN": 3.22, "HISS": 3.29, "r²SCAN": 2.49}, "longest_move_of_an_atom_Å": {"HSE06": 0.24, "DD-r²SCAN": 0.19, "HISS": 0.18, "r²SCAN": 0.15}, "part_of_each_relaxation_energy_from_ions_beyond_the_cell_eV": 0.28, "states": [{"charge": 0, "net_spin_μB": 1, "structure_in_HSE06": "One Lu lies on a 7-fold site of Hf, with 7 O at 2.12 to 2.38 Å. One Sn lies on a 7-fold site of Hf, with 6 O at 2.00 to 2.12 Å. Those two atoms are 3.98 Å apart.", "relaxation_is_a_rough_one_from_an_extended_curve_in": "HSE06, DD-r²SCAN and r²SCAN", "relaxation_energy_eV": {"HSE06": 1.0, "DD-r²SCAN": 1.17, "HISS": 1.27, "r²SCAN": 0.64}, "phonon_energy_meV": {"HSE06": 27, "DD-r²SCAN": 28, "HISS": 29, "r²SCAN": 19}, "Huang_Rhys_factor": {"HSE06": 30.0, "DD-r²SCAN": 35.0, "HISS": 38.0, "r²SCAN": 22.0}}, {"charge": -1, "net_spin_μB": 0, "structure_in_HSE06": "One Lu lies on a 7-fold site of Hf, with 7 O at 2.14 to 2.35 Å. One Sn lies on a 7-fold site of Hf, with 7 O at 1.99 to 2.53 Å. Those two atoms are 3.88 Å apart.", "relaxation_energy_eV": {"HSE06": 1.45, "DD-r²SCAN": 1.34, "HISS": 1.42, "r²SCAN": 0.87}, "phonon_energy_meV": {"HSE06": 33, "DD-r²SCAN": 30, "HISS": 30, "r²SCAN": 29}, "Huang_Rhys_factor": {"HSE06": 39.0, "DD-r²SCAN": 39.0, "HISS": 41.0, "r²SCAN": 24.0}}], "electron_capture": {"reaction": "Lu_Hf–Sn_Hf(0) + e⁻ → Lu_Hf–Sn_Hf(-1)", "centre": "neutral", "energy_released_eV": {"HSE06": 5.13, "DD-r²SCAN": 5.54, "HISS": 5.52, "r²SCAN": 4.59}, "barrier_on_the_curves_eV": {"DD-r²SCAN": "over 2.5", "HISS": "over 2.5", "r²SCAN": "over 2.5"}, "Marcus's_barrier_eV": {"HSE06": "over 2.5", "DD-r²SCAN": "over 2.5", "HISS": "over 2.5", "r²SCAN": "over 2.5"}, "emitted_light_eV": {"HSE06": 3.68, "DD-r²SCAN": 4.2, "HISS": 4.1, "r²SCAN": 3.72}, "its_width_at_0_K_eV": {"HSE06": 0.6, "DD-r²SCAN": 0.55, "HISS": 0.56, "r²SCAN": 0.51}, "doubts_on_the_cross_section": "In HSE06 the capture releases over three times its relaxation energy, where one vibration gives far too little, and other routes usually take over.", "direct_multiphonon_cross_section_at_300_K_cm²": {"HSE06": "under 1e-24", "DD-r²SCAN": "under 1e-24", "HISS": "under 1e-24", "r²SCAN": "under 1e-24"}, "in_HSE06": {"coupling_eV_per_u½Å": 0.019, "coupling_taken_at": "Lu_Hf–Sn_Hf(0)", "Sommerfeld_factor_at_300_K": 1.0}}, "hole_capture": {"reaction": "Lu_Hf–Sn_Hf(-1) + h⁺ → Lu_Hf–Sn_Hf(0)", "centre": "attractive", "energy_released_eV": {"HSE06": 0.59, "DD-r²SCAN": 1.04, "HISS": 1.06, "r²SCAN": -0.01}, "barrier_rests_on_an_extended_curve_in": "HSE06, DD-r²SCAN and r²SCAN", "barrier_on_the_curves_eV": {"HSE06": 0.06, "DD-r²SCAN": 0.0, "HISS": 0.01}, "Marcus's_barrier_eV": {"HSE06": 0.08, "DD-r²SCAN": 0.01, "HISS": 0.02, "r²SCAN": 0.19}, "absorbed_light_that_frees_the_carrier_eV": {"HSE06": 2.04, "DD-r²SCAN": 2.38, "HISS": 2.48, "r²SCAN": 0.87}, "doubts_on_the_cross_section": "The coupling along the line is very weak, as it is where symmetry forbids it, so other vibrations, or a band just past the edge, may carry the capture. An attractive centre often captures much faster through its hydrogen-like states.", "direct_multiphonon_cross_section_at_300_K_cm²": {"HSE06": 1.2e-16, "DD-r²SCAN": 7.6e-16, "HISS": 5.8e-16, "r²SCAN": 8.4e-19}, "its_range_among_the_hybrids_in_decades": 0.8, "in_HSE06": {"coupling_eV_per_u½Å": 0.0012, "coupling_taken_at": "Lu_Hf–Sn_Hf(0)", "Sommerfeld_factor_at_300_K": 15.0, "coefficient_at_300_K_cm³_per_s": 7.9e-10, "cross_section_cm²": {"150 K": 1.5e-16, "450 K": 1.1e-16}, "its_activation_energy_near_300_K_eV": -0.01}}, "agreement_between_methods": {"the_level_lies": {"in the gap's lower half": "HSE06, DD-r²SCAN and HISS", "outside the gap": "r²SCAN"}, "the_lower_barrier_on_the_curves_is": {"the hole's": "HSE06, DD-r²SCAN, HISS and r²SCAN"}, "the_electron's_capture_is": {"inverted": "HSE06, DD-r²SCAN, HISS and r²SCAN"}, "the_hole's_capture_is": {"not inverted": "HSE06, DD-r²SCAN, HISS and r²SCAN"}, "range_of_λ_among_the_hybrids_as_percent_of_its_mean": 9}, "atoms_in_HSE06": {"orbital_that_takes_the_carrier": "By Löwdin's projections at x = 0.5 and one k-point, which can make like atoms differ, it has 46% on O13 (mostly p) and 29% on O2 (mostly p), and 7% on the half of the atoms that is furthest from the defect.", "bonds_and_near_distances_that_change_most_Å_from_0_to_-1": ["O2–O13 2.24 → 2.52", "O2–Lu1 2.385 → 2.164", "O13–Sn1 2.676 → 2.533", "Hf2–O13 2.186 → 2.071", "O5–Sn1 2.083 → 2.168", "Hf1–O14 2.090 → 2.163", "O3–Hf3 2.373 → 2.315"], "columns": "atom | place at x = 0, in Å from the defect's middle | move to x = 1, in Å | moments at x = 0 and 1, in μB | Bader charges likewise", "nearest_atoms": ["Lu1 | -1.42 1.35 0.30 | 0.00 -0.01 0.00 | 0.02 0.00 | 2.25 2.24", "Sn1 | 1.42 -1.35 -0.30 | -0.02 0.09 0.10 | 0.00 0.00 | 2.62 2.62", "O1 | -0.34 -2.29 -0.44 | 0.02 -0.02 0.00 | 0.00 0.00 | -1.35 -1.35", "O2 | 0.64 0.22 0.68 | -0.23 0.03 -0.05 | 0.36 0.00 | -1.14 -1.35", "O3 | 2.12 -2.55 1.25 | -0.03 -0.04 0.01 | 0.00 0.00 | -1.38 -1.38", "O4 | 0.65 -0.54 -2.05 | 0.01 -0.01 0.00 | 0.00 0.00 | -1.36 -1.36", "O5 | 2.52 -2.78 -1.35 | -0.01 0.03 0.02 | 0.00 0.00 | -1.39 -1.39", "O6 | 2.98 -0.13 -1.06 | -0.01 0.01 -0.01 | 0.00 0.00 | -1.39 -1.39", "O7 | -0.23 2.94 -0.46 | -0.03 0.03 0.01 | 0.00 0.00 | -1.36 -1.36", "O8 | -0.68 2.05 2.26 | 0.01 0.01 0.01 | 0.00 0.00 | -1.36 -1.37", "O9 | -2.14 -0.14 -1.16 | -0.02 0.00 -0.01 | 0.00 0.00 | -1.41 -1.41", "O10 | -3.05 2.53 1.32 | -0.03 0.01 0.01 | 0.00 0.00 | -1.41 -1.42", "O11 | -2.57 -0.21 1.53 | -0.03 0.00 0.01 | 0.00 0.00 | -1.41 -1.41", "O12 | -2.62 2.46 -1.36 | -0.01 0.01 -0.01 | 0.00 0.00 | -1.41 -1.41", "O13 | 2.65 0.01 1.65 | 0.06 -0.08 -0.04 | 0.53 0.00 | -1.04 -1.39", "Hf1 | 0.99 1.00 2.60 | 0.03 -0.06 -0.11 | 0.00 0.00 | 2.76 2.76", "Hf2 | 3.23 -1.65 2.95 | 0.01 0.06 -0.03 | 0.01 0.00 | 2.76 2.76", "Hf3 | 0.98 -4.22 2.49 | 0.01 0.01 0.00 | 0.00 0.00 | 2.76 2.76", "O14 | 1.68 2.46 3.94 | 0.00 -0.02 -0.03 | 0.00 0.00 | -1.41 -1.41", "O15 | 4.40 2.07 2.18 | 0.03 0.01 0.01 | 0.02 0.00 | -1.35 -1.36"]}, "curves_in_HSE06": {"columns": "x | Q in u½Å | the cell's energy in eV above its own minimum, of Lu_Hf–Sn_Hf(0) | of Lu_Hf–Sn_Hf(-1). Brackets mark a point that the curve leaves out, as one charge's electrons are changing their state there or before it, and a dash one that wasn't obtained.", "points": ["-1.64 | -5.10 | 2.612 | 7.893", "-1.22 | -3.80 | 1.411 | 5.649", "-0.82 | -2.53 | 0.610 | 3.788", "-0.41 | -1.28 | 0.151 | 2.303", "0.00 | 0.00 | 0.000 | 1.168", "0.25 | 0.78 | 0.052 | 0.663", "0.50 | 1.55 | 0.202 | 0.298", "0.75 | 2.33 | 0.424 | 0.075", "1.00 | 3.11 | (0.439) | 0.000", "1.34 | 4.17 | (0.584) | 0.146", "1.69 | 5.25 | (1.033) | 0.611", "2.03 | 6.32 | (1.815) | 1.414", "2.38 | 7.40 | (2.993) | 2.618"]}, "host_crystal": {"primitive_cell_Å": ["5.1136 0.0000 -0.0068", "0.0000 5.1816 0.0000", "-0.8647 0.0000 5.2237"], "supercell_matrix": [[-1, 2, -1], [1, 2, 1], [2, -1, -1]], "nearest_image_Å": 12.4, "means_over_directions_in_r²SCAN": {"optical_permittivity": 4.55, "static_permittivity": 17.6, "mean_longitudinal_optical_phonon_meV": 83}, "masses_of_one_band_and_valley_in_HSE06": {"electron": {"density_of_states": 1.6, "harmonic_mean": 1.3}, "hole": {"density_of_states": 3.1, "harmonic_mean": 2.7}}}, "notes_on_the_results": {"notes_with_values_in_HSE06_unless_they_name_another_method": ["In r²SCAN the level lies outside the gap, so one of the two charges would give up its carrier to a band."]}, "run_times": ["HSE06 relaxation and search for lower electronic states in our DFT code, 3 runs (144 atoms): 34 to 41 s each on one H100.", "HSE06 in our DFT code: both charges' relaxations, the points of both curves, and the searches for lower electronic states (144 atoms): 261 s on one H100.", "HSE06 relaxation of the perfect supercell, and band edges in the primitive cell, in our DFT code (144 atoms): 19 s on one H200.", "HSE06 electron–phonon couplings with the band edges in our DFT code (144 atoms): 115 s on one H100.", "DD-r²SCAN in our DFT code: both charges' relaxations, the points of both curves, and the searches for lower electronic states (144 atoms): 415 s on one H100.", "DD-r²SCAN relaxation of the perfect supercell, and band edges in the primitive cell, in our DFT code (144 atoms): 17 s on one H200.", "HISS in our DFT code: both charges' relaxations, the points of both curves, and the searches for lower electronic states (144 atoms): 355 s on one H100.", "HISS relaxation of the perfect supercell, and band edges in the primitive cell, in our DFT code (144 atoms): 49 s on one H200.", "r²SCAN in our DFT code: both charges' relaxations, the points of both curves, and the searches for lower electronic states (144 atoms): 1,432 s on 32 vCPUs (AMD EPYC 9755).", "r²SCAN relaxation of the perfect supercell, and band edges in the primitive cell, in our DFT code (144 atoms): 20 s on 32 vCPUs (AMD EPYC)."]}